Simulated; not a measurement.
{"formula": "Sc2O3", "space_group": "Ia-3", "property": "a dopant's or impurity's charge states, levels and formation energy", "of": {"defect": "Se on O's site"}, "series": ["Guests on O's site in Sc2O3 (Ia-3)", "Se on O's site in different crystals"], "results": {"r²SCAN": {"method": {"name": "r²SCAN supercell at one k-point, searched from several starting structures in PBEsol, corrected for its size, and set against HSE06's band edges, with the energies of the states that are stable or nearly so from a larger supercell of 160 atoms", "program": "VASP 6.6.1 for the supercells and the alignment of the band edges, and our DFT code for the host's permittivities, gap in HSE06 and competing phases, with our own scripts for the search, the relaxations and the size correction", "known_error": "As it's run here, against 16 measured levels of s and p elements on a site (12 in Si or Ge), this method was 0.09 eV off on average, or 7% of the gap (34% at worst), where guessing mid-gap is 31% off. That passed our mark. It gave no value for 2 more. The tests of the method as it's run here weren't blind: the calculation, and our rules for which values count, were refined after results on those cases had been seen, though nothing was fitted to them. Formation energies were checked only for 8 interstitial 3d metals in Si, and were 0.43 eV (16%) from measured ones on average, and mostly too low.", "formation_energies": "They are VASP's, all lowered by 0.21 eV, which is our DFT code's difference from it on single points at a charge of 0, each with its own elements. That is because VASP's PAW files here are lighter. At a charge of +6 the shifted energy still lies about 0.24 eV above our DFT code's."}, "values": {"host_band_gap_in_HSE06_eV": 5.69, "stable_charges": [6, 4, 2, 0, -2], "further_charges_may_be_stable": true, "transition_levels": [{"charges": "+6/+4", "above_valence_band_eV": 0.6, "below_conduction_band_eV": 5.09}, {"charges": "+4/+2", "above_valence_band_eV": 1.55, "below_conduction_band_eV": 4.15}, {"charges": "+2/0", "above_valence_band_eV": 2.11, "below_conduction_band_eV": 3.58}, {"charges": "0/-2", "above_valence_band_eV": 5.3, "below_conduction_band_eV": 0.39}], "formation_energy_with_fermi_level_at_valence_band_top_eV": {"+6": -5.44, "+5": -4.6, "+4": -4.23, "+3": -2.07, "+2": -1.14, "0": 3.09, "-2": 13.7}, "formation_energy_with_fermi_level_in_mid_gap_eV": 3.09, "growth_for_these_energies": {"favours_the_defect": "most", "chemical_potentials_from_elements_at_0_K_eV": {"Se": 0.0, "O": -3.15}, "in_equilibrium_with": ["solid Sc₂Se₃ from the Materials Project"]}}, "bader_charges": {"method": "Bader's partition of r²SCAN's density in our DFT code, on VASP's structures and spins, in units of e. They are usually much smaller than formal charges.", "by_the_cell's_charge": {"+6": {"guest": 1.95, "nearest_neighbours": [{"element": "O", "count": 3, "mean_charge": -1.2}]}, "+4": {"guest": 0.9, "nearest_neighbours": [{"element": "O", "count": 2, "mean_charge": -1.19}]}, "+2": {"guest": -0.21, "nearest_neighbours": [{"element": "O", "count": 1, "mean_charge": -1.19}]}, "0": {"guest": -1.13, "nearest_neighbours": [{"element": "Sc", "count": 4, "mean_charge": 2.01, "in_the_perfect_crystal": 2.1}, {"element": "O", "count": 2, "mean_charge": -1.39}]}, "−2": {"guest": -1.15, "nearest_neighbours": [{"element": "Sc", "count": 4, "mean_charge": 1.87, "in_the_perfect_crystal": 2.1}, {"element": "O", "count": 3}]}}}, "second_code": {"method": "Our DFT code repeated the stable states in r²SCAN as single points on VASP's structures and spins, with its own PAW files and its own energies of the elements. It then searched each for a lower electronic state, with the spin free and the atoms held. The structures, the band edges, any change in a larger supercell and any hydrogen-like estimate are taken from the first calculation, so those aren't checked.", "levels_above_valence_band": {"(+6/+4)": {"VASP_eV": 0.6, "dft_eV": 0.68}, "(+4/+2)": {"VASP_eV": 1.55, "dft_eV": 1.57, "difference_as_percent_of_the_gap": 0.4}, "(+2/0)": {"VASP_eV": 2.11, "dft_eV": 2.13, "difference_as_percent_of_the_gap": 0.3}}, "formation_energy_from_the_elements_in_mid_gap": {"VASP_eV": 6.45, "dft_eV": 6.24, "difference_as_percent": -3.2}, "search_by_charge": {"+6": "It found no state more than 0.05 eV lower.", "+4": "It found no state more than 0.05 eV lower.", "+2": "It found no state more than 0.05 eV lower.", "0": "It found no state more than 0.05 eV lower.", "−2": "It found no state more than 0.05 eV lower."}}, "g0w0": {"method": "Our DFT code ran G₀W₀ from r²SCAN, without spin–orbit coupling, on the host's own cell, with a k-mesh of 2×2×2, and on the defect's closed shells, with the supercell's 80 sites and one k-point. A closed shell's quasiparticle gives the level with the atoms held, and our own code corrects that for the cell's size, taking its charge as a point. VASP's energy of the relaxation that follows is added where an electron leaves, and subtracted where one arrives. A level that takes several electrons at once is the mean of its steps. These levels weren't converged in the cell's size or checked against measurements, and a d or f level can depend strongly on the functional from which G₀W₀ starts.", "host's_gap_eV": 6.34, "levels": {"(+6/+4)": {"r²SCAN's_level_as_percent_of_HSE06's_gap": 11, "G₀W₀'s_level_above_its_valence_band_eV": 0.66, "as_percent_of_its_gap": 10, "steps": [{"from_charge": 6, "to_charge": 5, "G₀W₀'s_level_with_the_atoms_held_eV": 3.23, "change_in_a_larger_supercell_eV": 0.34}, {"from_charge": 4, "to_charge": 5, "G₀W₀'s_level_with_the_atoms_held_eV": -0.45, "change_in_a_larger_supercell_eV": -0.02}]}, "(+4/+2)": {"r²SCAN's_level_as_percent_of_HSE06's_gap": 27, "G₀W₀'s_level_above_its_valence_band_eV": 1.63, "as_percent_of_its_gap": 26, "steps": [{"from_charge": 4, "to_charge": 3, "G₀W₀'s_level_with_the_atoms_held_eV": 3.93}, {"from_charge": 2, "to_charge": 3, "G₀W₀'s_level_with_the_atoms_held_eV": -0.18, "r²SCAN's_relaxation_energy_eV": 1.03, "change_in_a_larger_supercell_eV": -0.12}]}, "(+2/0)": {"r²SCAN's_level_as_percent_of_HSE06's_gap": 37, "G₀W₀'s_level_above_its_valence_band_eV": 2.35, "as_percent_of_its_gap": 37, "steps": [{"from_charge": 2, "to_charge": 1, "G₀W₀'s_level_with_the_atoms_held_eV": 4.17, "r²SCAN's_relaxation_energy_eV": 1.62, "change_in_a_larger_supercell_eV": -0.05}, {"from_charge": 0, "to_charge": 1, "G₀W₀'s_level_with_the_atoms_held_eV": 1.25, "r²SCAN's_relaxation_energy_eV": 0.96, "change_in_a_larger_supercell_eV": -0.02}]}}}}, "HSE06": {"method": {"name": "HSE06 supercell at one k-point, with the atoms relaxed from where r²SCAN left them after a search in PBEsol, and corrected for its size, with r²SCAN's changes of energy in a larger supercell of 160 atoms", "program": "Our DFT code, after the semilocal runs in VASP 6.6.1, with our own scripts for the search, the relaxations and the size correction", "known_error": "As it's run here, against 18 measured levels of s and p elements on a site (13 in Si or Ge), this method was 0.08 eV off on average, or 9% of the gap (36% at worst), and mostly too high, where guessing mid-gap is 32% off. That passed our mark. The tests of the method as it's run here weren't blind: the calculation, and our rules for which values count, were refined after results on those cases had been seen, though nothing was fitted to them."}, "values": {"host_band_gap_eV": 5.71, "stable_charges": null, "transition_levels": [{"charges": "+6/+4", "above_valence_band_eV": null, "below_conduction_band_eV": null}, {"charges": "+4/+2", "above_valence_band_eV": null, "below_conduction_band_eV": null}, {"charges": "+2/0", "above_valence_band_eV": null, "below_conduction_band_eV": null}, {"charges": "0/-2", "above_valence_band_eV": null, "below_conduction_band_eV": null}]}}, "DD-RSH-CAM": {"method": {"name": "DD-RSH-CAM supercell at one k-point, with the atoms relaxed from where r²SCAN left them after a search in PBEsol, and corrected for its size, with r²SCAN's changes of energy in a larger supercell of 160 atoms", "program": "Our DFT code, after the semilocal runs in VASP 6.6.1, with our own scripts for the search, the relaxations and the size correction", "known_error": "As it's run here, against 16 measured levels of s and p elements on a site (13 in Si or Ge), this method was 0.10 eV off on average, or 10% of the gap (42% at worst), and mostly too high, where guessing mid-gap is 31% off. That passed our mark. It gave no value for 2 more. The tests of the method as it's run here weren't blind: the calculation, and our rules for which values count, were refined after results on those cases had been seen, though nothing was fitted to them."}, "values": {"host_band_gap_eV": 7.28, "stable_charges": null, "transition_levels": [{"charges": "+6/+4", "above_valence_band_eV": null, "below_conduction_band_eV": null}, {"charges": "+4/+2", "above_valence_band_eV": null, "below_conduction_band_eV": null}, {"charges": "+2/0", "above_valence_band_eV": null, "below_conduction_band_eV": null}, {"charges": "0/-2", "above_valence_band_eV": null, "below_conduction_band_eV": null}]}}}, "formation_energy_from_the_elements_in_mid_gap": {"about": "The guest comes from its element at 0 K, and any atom that it replaces returns to its own, so no compound limits their chemical potentials. The Fermi level is in the middle of HSE06's gap, and each method has its own lowest charge there. The elements have r²SCAN's structures and magnetic orders in each method, but for weak moments and moves worth under 0.05 eV, and any change that r²SCAN found in a larger supercell is added in each. Unless it's noted otherwise, the r²SCAN and rev-vdW-DF2 values are VASP's, shifted by our DFT code's difference from it on single points in r²SCAN. The HSE06 value comes from the same code and supercells as its levels, with no dispersion forces. The rev-vdW-DF2 value comes from single points in VASP on r²SCAN's structures and spins, at each charge within 0.5 eV of the lowest in r²SCAN. HSE06's and rev-vdW-DF2's formation energies haven't been checked against measurements. The shift of VASP's values is 0.21 eV downwards.", "r²SCAN": {"program": "VASP, shifted towards our DFT code", "charge": 0, "energy_eV": 6.24}, "HSE06": {"no_value": "It isn't settled in this method."}, "rev-vdW-DF2": {"program": "VASP, shifted towards our DFT code", "charge": 0, "energy_eV": 6.16}, "agreement": {"on_the_sign": "they agree", "spread_eV": 0.08, "spread_as_percent_of_the_mean_size": 1}}, "explaining_quantities": {"about": "These are for the first supercell, and the charges that came out stable, except those whose energy is only an estimate. Each functional relaxes from the last one's structure, and stops once it's predicted to gain under 8 meV more (16 in r²SCAN, after its first step), so distances may be a few hundredths of an Å off its own minimum, or still the last one's. One k-point can split bonds that should be equal, by as much as 6% for a soft centre in a narrow gap, and so a splitting of that size doesn't show a real distortion. A guest's move off its site may be false too. Orbitals are Kohn–Sham ones at the supercell's one k-point, which misses the band edges, and count from that functional's own valence-band top with no correction for the cell's charge, so they aren't transition levels. The nearest atoms needn't all be bonded.", "host_band_edges_on_r²SCAN's_structure_with_the_mean_potentials_aligned": {"r²SCAN": {"valence_band_top_eV": 0.0, "conduction_band_bottom_eV": 4.45}, "HSE06": {"valence_band_top_eV": -0.68, "conduction_band_bottom_eV": 5.02}}, "host_static_permittivity_in_r²SCAN_principal_values": [15.6, 15.6, 15.6], "r²SCAN": {"moments_and_shares": "within VASP's atomic spheres", "nearest_atoms_of_the_replaced_atom_Å": {"Sc": [2.08, 2.12, 2.12, 2.16]}, "by_charge": {"+6": {"nearest_atoms_Å": {"O": [2.68]}, "guest_off_its_site_Å": 2.16, "largest_move_of_a_host_atom_Å": 1.5, "the_cell's_moment_μB": 0, "highest_filled_orbital": {"eV": -0.17, "percent_on_the_guest": 0}, "lowest_empty_orbital": {"eV": 2.83, "percent_on_the_guest": 38}}, "+4": {"nearest_atoms_Å": {"O": [1.79, 2.79], "Sc": [2.57]}, "guest_off_its_site_Å": 1.76, "largest_move_of_a_host_atom_Å": 1.58, "the_cell's_moment_μB": 0, "highest_filled_orbital": {"eV": 0.4, "percent_on_the_guest": 37}, "lowest_empty_orbital": {"eV": 3.12}}, "+2": {"nearest_atoms_Å": {"O": [1.85], "Sc": [2.4, 2.56, 2.61]}, "guest_off_its_site_Å": 0.76, "largest_move_of_a_host_atom_Å": 0.55, "the_cell's_moment_μB": 0, "highest_filled_orbital": {"eV": 0.2, "percent_on_the_guest": 32}, "lowest_empty_orbital": {"eV": 2.89, "percent_on_the_guest": 34}}, "0": {"nearest_atoms_Å": {"Sc": [2.42, 2.43, 2.57], "O": [2.67, 2.84]}, "guest_off_its_site_Å": 0.39, "largest_move_of_a_host_atom_Å": 0.41, "the_cell's_moment_μB": 0, "highest_filled_orbital": {"eV": 1.13, "percent_on_the_guest": 40}, "lowest_empty_orbital": {"eV": 4.62, "percent_on_the_guest": 0}}, "-2": {"nearest_atoms_Å": {"Sc": [2.45, 2.53, 2.53], "O": [2.71, 2.85, 2.9, 2.97, 2.97]}, "guest_off_its_site_Å": 0.37, "largest_move_of_a_host_atom_Å": 0.53, "the_cell's_moment_μB": 0, "highest_filled_orbital": {"eV": 3.9, "percent_on_the_guest": 1}, "lowest_empty_orbital": {"eV": 4.65, "percent_on_the_guest": 0}}}}, "HSE06": {"moments_and_shares": "Hirshfeld's and Voronoi's, in our DFT code", "nearest_atoms_of_the_replaced_atom_Å": {"Sc": [2.08, 2.12, 2.12, 2.15]}, "by_charge": {"+6": {"is_settled": false, "nearest_atoms_Å": {"O": [1.71, 2.7]}, "guest_off_its_site_Å": 2.17, "largest_move_of_a_host_atom_Å": 1.5, "the_cell's_moment_μB": 0, "highest_filled_orbital": {"eV": -0.18, "percent_on_the_guest": 0}, "lowest_empty_orbital": {"eV": 4.26, "percent_on_the_guest": 34}}, "+4": {"is_settled": false, "nearest_atoms_Å": {"O": [1.76, 2.78], "Sc": [2.56]}, "largest_move_of_a_host_atom_Å": 1.58, "the_cell's_moment_μB": 0, "highest_filled_orbital": {"percent_on_the_guest": 41}, "lowest_empty_orbital": {"eV": 4.54, "percent_on_the_guest": 27}}, "+2": {"is_settled": false, "nearest_atoms_Å": {"O": [1.82], "Sc": [2.4, 2.57, 2.6]}, "guest_off_its_site_Å": 0.78, "largest_move_of_a_host_atom_Å": 0.55, "the_cell's_moment_μB": 0, "highest_filled_orbital": {"eV": 0.46, "percent_on_the_guest": 39}, "lowest_empty_orbital": {"eV": 4.3, "percent_on_the_guest": 35}}, "0": {"is_settled": false, "nearest_atoms_Å": {"Sc": [2.59], "O": [2.65, 2.84]}, "guest_off_its_site_Å": 0.4, "largest_move_of_a_host_atom_Å": 0.41, "the_cell's_moment_μB": 0, "highest_filled_orbital": {"eV": 1.44, "percent_on_the_guest": 46}, "lowest_empty_orbital": {"eV": 5.87, "percent_on_the_guest": 1}}, "-2": {"is_settled": false, "nearest_atoms_Å": {"Sc": [2.45, 2.51, 2.55], "O": [2.7, 2.85, 2.9, 2.97]}, "guest_off_its_site_Å": 0.38, "largest_move_of_a_host_atom_Å": 0.51, "the_cell's_moment_μB": 0, "highest_filled_orbital": {"eV": 4.44, "percent_on_the_guest": 1}, "lowest_empty_orbital": {"eV": 5.9, "percent_on_the_guest": 1}}}}, "DD-RSH-CAM": {"moments_and_shares": "Hirshfeld's and Voronoi's, in our DFT code", "nearest_atoms_of_the_replaced_atom_Å": {"Sc": [2.08, 2.12, 2.12, 2.15]}, "by_charge": {"+6": {"is_settled": false, "nearest_atoms_Å": {"O": [1.69, 1.69, 2.73]}, "guest_off_its_site_Å": 2.17, "largest_move_of_a_host_atom_Å": 1.52, "the_cell's_moment_μB": 0, "highest_filled_orbital": {"eV": -0.19, "percent_on_the_guest": 0}, "lowest_empty_orbital": {"eV": 5.7, "percent_on_the_guest": 33}}, "+4": {"is_settled": false, "nearest_atoms_Å": {"O": [2.8], "Sc": [2.57]}, "largest_move_of_a_host_atom_Å": 1.57, "the_cell's_moment_μB": 0, "highest_filled_orbital": {"eV": 0.93, "percent_on_the_guest": 44}, "lowest_empty_orbital": {"eV": 5.88, "percent_on_the_guest": 27}}, "+2": {"is_settled": false, "nearest_atoms_Å": {"O": [1.81], "Sc": [2.4, 2.59, 2.61]}, "guest_off_its_site_Å": 0.8, "largest_move_of_a_host_atom_Å": 0.57, "the_cell's_moment_μB": 0, "highest_filled_orbital": {"eV": 0.69, "percent_on_the_guest": 43}, "lowest_empty_orbital": {"eV": 5.62, "percent_on_the_guest": 36}}, "0": {"is_settled": false, "nearest_atoms_Å": {"Sc": [2.6], "O": [2.66, 2.84]}, "guest_off_its_site_Å": 0.41, "largest_move_of_a_host_atom_Å": 0.42, "the_cell's_moment_μB": 0, "highest_filled_orbital": {"eV": 1.71, "percent_on_the_guest": 50}, "lowest_empty_orbital": {"eV": 7.4, "percent_on_the_guest": 2}}, "-2": {"is_settled": false, "nearest_atoms_Å": {"Sc": [2.46, 2.52, 2.56], "O": [2.72, 2.86, 2.91, 2.96]}, "guest_off_its_site_Å": 0.38, "largest_move_of_a_host_atom_Å": 0.53, "the_cell's_moment_μB": 0, "highest_filled_orbital": {"eV": 5.05, "percent_on_the_guest": 1}, "lowest_empty_orbital": {"eV": 7.45, "percent_on_the_guest": 1}}}}}, "structure": {"host": {"relaxed_in": "r²SCAN", "relaxed_by": "our DFT code", "cell": {"a": 9.834}, "sites": [["Sc", "8a", 0, 0, 0], ["Sc", "24d", 0.2859, 0, 0.25], ["O", "48e", 0.0955, 0.1415, 0.6312]], "starting_structure": "a measured one from the Crystallography Open Database"}, "defect_in_r²SCAN": {"supercell_vectors_Å": [[0.0, 0.0, -9.834], [0.0, 9.834, 0.0], [9.834, 0.0, 0.0]], "the_16_nearest_atoms_from_the_guest_by_charge_Å": {"+6": [["O", -0.2, -1.67, 0.4], ["O", -0.2, 0.36, -1.69], ["O", -1.68, 0.43, 0.23], ["O", -0.17, 0.05, 2.67], ["O", 0.28, 2.65, 0.39], ["Sc", -1.37, 2.23, -0.95], ["Sc", -1.79, -0.99, 1.89], ["Sc", 1.06, 1.75, 2.08], ["Sc", 1.93, -1.73, -1.75], ["O", 0.07, -2.31, -2.24], ["O", 2.49, 0.17, -2.1], ["O", 2.52, -2.09, 0.14], ["Sc", -1.42, -3.0, -0.91], ["Sc", 1.2, 1.67, -2.97], ["O", -2.86, -2.16, 0.49], ["Sc", -1.06, -0.93, -3.41]], "+4": [["O", -0.84, -1.4, 0.72], ["O", -0.94, 0.64, -1.39], ["Sc", 1.44, -1.47, -1.54], ["O", 1.96, -1.94, 0.39], ["O", 1.89, 0.46, -2.04], ["O", -0.48, -2.03, -1.99], ["Sc", 0.35, 1.94, 2.25], ["O", -0.4, 2.97, 0.65], ["O", -0.84, 0.33, 2.96], ["Sc", -2.43, -0.53, 1.88], ["Sc", -2.05, 2.29, -0.6], ["O", -3.14, 0.71, 0.3], ["Sc", 2.71, -0.71, 1.92], ["Sc", 0.54, 1.93, -2.77], ["Sc", -2.02, -2.71, -0.69], ["Sc", 0.55, -3.11, 1.52]], "+2": [["O", -1.32, 1.28, 0.23], ["Sc", -0.6, 0.51, 2.26], ["Sc", 2.16, 0.28, -1.35], ["Sc", -0.59, -2.19, -1.28], ["O", 0.79, -1.06, -2.52], ["O", 0.91, 1.7, -2.14], ["Sc", 1.61, -2.05, 1.45], ["O", -1.98, -0.79, -2.1], ["O", 2.92, -0.99, 0.22], ["O", 0.86, -0.75, 2.95], ["Sc", -0.5, 2.98, -1.16], ["Sc", -0.54, 0.44, -3.23], ["O", -1.88, -1.09, 2.5], ["O", 0.84, -3.2, -0.14], ["O", 0.75, 2.05, 2.52], ["Sc", -3.07, 0.72, -1.16]], "0": [["Sc", -0.88, 0.92, 2.02], ["Sc", 1.93, 0.52, -1.37], ["Sc", -0.74, -1.88, -1.35], ["Sc", 1.39, -1.71, 1.32], ["O", -1.8, 1.95, 0.28], ["O", 0.59, -0.78, -2.67], ["O", 0.62, -0.39, 2.89], ["O", 2.9, -0.76, 0.19], ["O", 0.71, 1.97, -2.17], ["O", 0.66, -3.0, -0.22], ["O", -2.18, -0.48, -2.16], ["O", -2.09, -0.74, 2.44], ["O", -2.03, -2.65, 0.19], ["Sc", -0.74, 0.74, -3.25], ["O", 2.81, 1.95, -0.23], ["Sc", -0.73, 3.18, -1.1]], "-2": [["Sc", -0.98, 0.87, 1.99], ["Sc", -0.82, -1.88, -1.34], ["Sc", 1.93, 0.59, -1.53], ["Sc", 1.31, -1.73, 1.31], ["O", -1.89, 1.92, 0.26], ["O", 0.5, -0.79, -2.69], ["O", 0.46, 1.95, -2.1], ["O", 0.51, -0.42, 2.89], ["O", 2.85, -0.81, 0.2], ["O", 0.57, -3.02, -0.22], ["O", -2.26, -0.5, -2.16], ["O", 2.69, 1.91, -0.17], ["O", -2.19, -0.77, 2.45], ["O", -2.11, -2.66, 0.19], ["O", 0.43, 2.34, 2.45], ["Sc", -0.84, 0.72, -3.25]]}}}, "notes": {"on all the methods": ["Charges from +6 to −2 were calculated, in a supercell of 80 atoms whose images lie 9.8 Å apart. There, at one mean-value k-point, away from Γ, VASP relaxed 146 defect structures with PBEsol, and then, with r²SCAN, the best at each charge that the defect held. A relaxation stops, often at its first step in the second functional, once it is predicted to gain under 4 meV more in the first or 8 meV in the second (16 after its first step), and that gain is counted. One that runs out of steps may have up to 50 meV left. The size correction (after Kumagai and Oba) uses a static permittivity of 15.6. Of the structures in PBEsol, 60 began from random distortions, at charges of +6, +5, +4, +2, +1, 0 and −2, and ten of these came to no usable end. Where PBEsol left other forms near the best there, the lowest few were relaxed in r²SCAN too. Last, 17 in PBEsol began from the best structure of a nearby charge. That stage found no clearly lower state that is counted. Since the first supercell's size can decide between close structures, one more of them, at a charge of +6, was relaxed in r²SCAN in a larger one too. No clearly lower state came of that.", "No charge more positive than +6 was calculated, though it may reach one, so a level may be missing, and the formation energy too high.", "At a charge of +6 it has moved so far that it is really an interstitial beside a vacancy.", "An electron that might trap itself beside it wasn't sought.", "Only the nearest neighbours are listed, so longer bonds may be left out.", "Every value leaves out spin–orbit coupling, which in r²SCAN hardly changes the host's gap.", "The host was relaxed with its symmetry kept. On a coarser k-mesh that both codes took, VASP's gap with the supercell's PAW files differs from our DFT code's in HSE06 by −0.010 eV (−0.2%), and in DD-RSH-CAM by +0.015 eV (+0.2%).", "DD-RSH-CAM's share of exact exchange comes from the electronic permittivity in r²SCAN, and wasn't made self-consistent. Fitted to the screening in the random-phase approximation on r²SCAN's bands, its inverse range is 1.45 Å⁻¹.", "The search can still miss a lower structure. In 91 settled defects of a random sample, twelve further random starting structures at each charge that they held lowered the least energy at some Fermi level by over 0.1 eV in 11, in r²SCAN's first supercell. The median of those falls was 0.4 eV (17% of the gap), and the largest 1.9 eV. Counting unstable charges too, 27 of 424 states fell by over 0.1 eV. This record's values include no such further random structures.", "To scale any error here, 0.1 eV is 1.8% of this crystal's gap in HSE06. The tests and other runs of ours that the methods' notes cite mostly used earlier builds of the programs."], "on r²SCAN": ["Aligned by the mean electrostatic potential, HSE06's valence-band top lies 0.68 eV below r²SCAN's, and its conduction-band bottom 0.57 eV above r²SCAN's, whose gap is 4.45 eV with the supercell's settings. Unless it is said below, a deep level stays put while those edges move, so its depth changes by that edge's shift.", "With r²SCAN, VASP also relaxed the states that are stable or nearly so in a larger supercell, of 160 atoms whose images lie 13.9 Å apart, and corrected them likewise. That changed their energies by −0.19 eV at +6, +0.15 eV at +5, +0.13 eV at +4, +0.13 eV at +3, 0.00 eV at +2, −0.04 eV at +1, −0.06 eV at +1 with the hole trapped, −0.06 eV at 0 and +0.12 eV at −2. The results include those changes, while the structures and the relaxation that follows a capture are the first cell's. Any other charge takes the change of the nearest one that was repeated without a trapped carrier. Counting from the valence-band top, the first cell alone gave (+6/+4) at 0.44 eV; (+4/+2) at 1.61 eV; (+2/0) at 2.15 eV; (0/−2) unsettled at 5.21 eV. A still larger cell might move (+6/+4) by up to as much again, either way.", "The level (+6/+4) takes more than one electron at once (negative U), and there the charge +5 lies 0.24 eV higher. The level (+4/+2) takes more than one electron at once (negative U), and there the charge +3 lies 0.62 eV higher. The level (+2/0) takes more than one electron at once, but there the charge +1 lies 0.01 eV higher with its hole self-trapped (and its self-interaction taken out), so near that a negative U isn't shown. The level (0/−2) is where those two charges cross, but the charge −1 may be stable between them, since its hole might trap itself in so polar a crystal, and no distortion that would trap it was calculated. The charge of 0 may not be stable at all, since the state at a charge of −1 may lie lower.", "At a charge of +2, it has 1 O at 1.85 Å, where O had 4 Sc at 2.08 to 2.16 Å (of which 4 Sc are now 2.40 to 2.98 Å away), and lies 0.8 Å off the site. At a charge of +4, it has 2 O at 1.79 Å, where O had 4 Sc at 2.08 to 2.16 Å (of which 4 Sc are now 2.57 to 3.68 Å away), and lies 1.8 Å off the site, and one Sc atom has moved 1.6 Å away from the defect's site.", "The following capture's numbers are only for information, and aren't settled, since one of its two states is never stable. At a charge of +1 the defect can capture an electron from the conduction-band bottom, which frees 3.59 eV. The atoms then move, by 2.2 amu^½ Å in mass-weighted distance, and give 1.04 eV to phonons, so the emission peaks at 2.55 eV. Of that relaxation, 0.31 eV is the correction for the cell's size, mostly for the ions' polarisation beyond it. The motion and its forces are only those within the cell. By the forces that set off that motion, the phonons' mean energy is 62 meV, and so the Huang–Rhys factor is 17. That makes the band 0.60 eV wide at half its height in the cold, and 0.66 eV at 300 K. The two states' parabolas cross 1.6 eV up, which is the classical barrier to capture without light. Any error in HSE06's gap passes into these energies. This capture is at the level (+1/0), 2.10 eV above the valence-band top and 3.59 eV below the conduction-band bottom. That isn't among the levels above, since the state at a charge of +1 misses being stable by 0.01 eV where it comes nearest. In that state the hole traps itself. 38% of its orbital is on one Se, with 26% on one O and 6% on one Sc nearby.", "At a charge of +6 the correction for the cell's size is 4.8 eV. It takes the charge as a point, and hasn't been tested here at so high a charge, so what rests on that state is less sure than usual.", "These further numbers aren't settled. With a calculated band mass of 6 free-electron masses, a hydrogen-like model would bind the hole at a charge of −1 by roughly 1.3 eV, though it doesn't hold for so tight an orbit.", "With the Fermi level at the valence-band top, the formation energy is 0.99 eV at a charge of +1. By these runs that charge is never stable.", "O₂ is taken as no richer than at 1000 K and 1 bar, and all else is at 0 K. With the Fermi level less than 1.06 eV above the valence-band top its energy is below zero, so it would form until it had pushed the Fermi level back.", "The size correction reaches 4.8 eV in the first supercell, so the energy at a charge of +6, +5 and +4 is less sure. The level (+6/+4) lies inside r²SCAN's own valence band, and would leave the gap if it moved with that edge to HSE06's. The level (0/−2) lies inside r²SCAN's own conduction band, and would leave the gap if it moved with that edge to HSE06's. HSE06 often makes so wide a gap too narrow, by a few tenths of an eV or, in the widest, by over 2 eV, so levels may lie further from one edge or both than is given, and one just inside the true gap may be missed. The edges' error also passes into the formation energies of charged states, and of those with a shallow or localised carrier.", "The chemical potentials rest on energies at 0 K in r²SCAN, by our DFT code, of the elements, the host and any competing phases, each relaxed within its symmetry and searched for lower magnetic states in small cells. Those phases were picked from lists of known and predicted crystals by earlier calculations and learned potentials' estimates, so one may have been missed. Unmeasured cells that seem to be only the host with a little of the guest weren't counted.", "The formation energy depends only on the difference between the two chemical potentials, and other pairs may give the same.", "Between the charges 0 and −2 this Se's Bader charge changes by only 0.02 e, so the carriers that make that difference probably lie mostly on the host's atoms."], "on HSE06": ["Our DFT code then relaxed the perfect cell and nine of the defect's structures in HSE06, on the same lattice. The perfect cell's atoms moved by up to 0.01 Å, which gained 0.01 eV, and the defect's structures were given the same moves beforehand. The valence-band top and the gap of 5.71 eV are HSE06's by our DFT code for the crystal's own cell, whose atoms were relaxed likewise, but on a k-mesh and with its symmetry kept. That widened the gap by 0.02 eV.", "At each structure's end our DFT code searched for a lower electronic state, with the net spin free. The atoms were held in that search, so it can miss a state that is lower only once they have moved. For the states that count it found none more than 0.03 eV lower.", "With r²SCAN, VASP also relaxed the states that are stable or nearly so in a larger supercell, of 160 atoms whose images lie 13.9 Å apart, and corrected them likewise. That changed their energies by −0.19 eV at +6, +0.15 eV at +5, +0.13 eV at +4, +0.13 eV at +3, 0.00 eV at +2, −0.06 eV at +1, −0.06 eV at 0 and +0.12 eV at −2. HSE06 wasn't run in that cell, and its energies at those charges are given the same changes. A still larger cell might move a level by up to as much again, either way. Any other charge takes the change of the nearest one that was repeated without a trapped carrier. Where its own hole is spread and not trapped, that state takes the change of the one without it.", "As the Fermi level rises through the gap, the defect's charge seems to go from +6 to +4, then +2, then 0, then −2. (+6/+4) isn't settled, and came out 0.80 eV above the valence-band top and 4.91 eV below the conduction-band bottom. It takes more than one electron at once (negative U), and there the charge +5 lies 0.47 eV higher. (+4/+2) isn't settled, and came out 1.67 eV above the valence-band top and 4.05 eV below the conduction-band bottom. It takes more than one electron at once (negative U), and there the charge +3 lies 0.75 eV higher. (+2/0) isn't settled, and came out 2.24 eV above the valence-band top and 3.47 eV below the conduction-band bottom. It takes more than one electron at once (negative U), and there the charge +1 lies 0.15 eV higher. (0/−2) isn't settled: at a charge of −1, its hole might trap itself in so polar a crystal, and no distortion that would trap it was calculated. Whatever that state's energy, the charges 0 and −2 cross 5.46 eV above the valence-band top and 0.25 eV below the conduction-band bottom. The charge of 0 may not be stable at all, since the state at a charge of −1 may lie lower.", "Counting from the valence-band top, the study from r²SCAN's energies, in HSE06's gap of 5.69 eV on r²SCAN's structure, has (+6/+4) at 0.60 eV; (+4/+2) at 1.55 eV; (+2/0) at 2.11 eV; (0/−2) unsettled at 5.30 eV.", "At a charge of +2, it has 1 O at 1.82 Å, where O had 4 Sc at 2.08 to 2.15 Å (of which 4 Sc are now 2.40 to 3.02 Å away), and lies 0.8 Å off the site. At a charge of +4, it has 2 O at 1.76 Å, where O had 4 Sc at 2.08 to 2.15 Å (of which 4 Sc are now 2.56 to 3.69 Å away), and lies 1.8 Å off the site, and one Sc atom has moved 1.6 Å away from the defect's site. At a charge of +6, it has 3 O at 1.71 Å, where O had 4 Sc at 2.08 to 2.15 Å (of which 4 Sc are now 2.92 to 4.20 Å away), and lies 2.2 Å off the site, and one Sc atom has moved 1.5 Å away from the defect's site.", "The defect's own relaxation in HSE06 gained 0.09 eV at +6, 0.07 eV at +5, 0.04 eV at +4, 0.03 eV at +3, 0.04 eV at +2, 0.01 eV at +1, 0.02 eV at 0 and 0.03 eV at −2.", "The following capture's numbers are only for information, and aren't settled, since one of its two states isn't counted as stable. At a charge of +2 the defect can capture an electron from the conduction-band bottom, which frees 3.33 eV. Of that relaxation, 0.32 eV is the correction for the cell's size, mostly for the ions' polarisation beyond it. The motion and its forces are only those within the cell. By the forces that set off that motion, the phonons' mean energy is 63 meV, and so the Huang–Rhys factor is 28. That makes the band 0.79 eV wide at half its height in the cold, and 0.87 eV at 300 K. The two states' parabolas cross 0.33 eV up, which is the classical barrier to capture without light. Any error in HSE06's gap passes into these energies. That isn't among the levels above, since the state at a charge of +1 misses being stable by 0.15 eV where it comes nearest.", "At a charge of +6 the correction for the cell's size is 3.6 eV. It takes the charge as a point, and hasn't been tested here at so high a charge, so what rests on that state is less sure than usual.", "HSE06 often makes so wide a gap too narrow, by a few tenths of an eV or, in the widest, by over 2 eV, so levels may lie further from one edge or both than is given, and one just inside the true gap may be missed."], "on DD-RSH-CAM": ["Our DFT code then relaxed the perfect cell and nine of the defect's structures in DD-RSH-CAM, on the same lattice. The perfect cell's atoms moved by up to 0.01 Å, which gained 0.05 eV, and the defect's structures were given the same moves beforehand. The valence-band top and the gap of 7.28 eV are DD-RSH-CAM's by our DFT code for the crystal's own cell, whose atoms were relaxed likewise, but on a k-mesh and with its symmetry kept. That widened the gap by 0.05 eV. DD-RSH-CAM's share of exact exchange falls from 100% at short range to 24% at long range, which is the inverse of the crystal's electronic permittivity, and is half way between at 0.3 Å.", "At each structure's end our DFT code searched for a lower electronic state, with the net spin free. The atoms were held in that search, so it can miss a state that is lower only once they have moved. For the states that count it found none more than 0.03 eV lower.", "With r²SCAN, VASP also relaxed the states that are stable or nearly so in a larger supercell, of 160 atoms whose images lie 13.9 Å apart, and corrected them likewise. That changed their energies by −0.19 eV at +6, +0.15 eV at +5, +0.13 eV at +4, +0.13 eV at +3, 0.00 eV at +2, −0.06 eV at +1, −0.06 eV at 0 and +0.12 eV at −2. DD-RSH-CAM wasn't run in that cell, and its energies at those charges are given the same changes. A still larger cell might move a level by up to as much again, either way. Any other charge takes the change of the nearest one that was repeated without a trapped carrier. Where its own hole is spread and not trapped, that state takes the change of the one without it.", "As the Fermi level rises through the gap, the defect's charge seems to go from +6 to +4, then +2, then 0, then −2. (+6/+4) isn't settled, and came out 1.65 eV above the valence-band top and 5.63 eV below the conduction-band bottom. It takes more than one electron at once (negative U), and there the charge +5 lies 0.52 eV higher. (+4/+2) isn't settled, and came out 2.49 eV above the valence-band top and 4.79 eV below the conduction-band bottom. It takes more than one electron at once (negative U), and there the charge +3 lies 0.79 eV higher. (+2/0) isn't settled, and came out 3.05 eV above the valence-band top and 4.22 eV below the conduction-band bottom. It takes more than one electron at once (negative U), and there the charge +1 lies 0.15 eV higher. (0/−2) isn't settled: at a charge of −1, its hole might trap itself in so polar a crystal, and no distortion that would trap it was calculated. Whatever that state's energy, the charges 0 and −2 cross 6.44 eV above the valence-band top and 0.84 eV below the conduction-band bottom. The charge of 0 may not be stable at all, since the state at a charge of −1 may lie lower.", "Counting from the valence-band top, the study from r²SCAN's energies, in HSE06's gap of 5.7 eV, has (+6/+4) at 0.60 eV; (+4/+2) at 1.55 eV; (+2/0) at 2.11 eV; (0/−2) unsettled at 5.30 eV. That puts (+6/+4) 5.09 eV, (+4/+2) 4.15 eV and (+2/0) 3.58 eV below HSE06's conduction-band bottom.", "At a charge of +2, it has 1 O at 1.81 Å, where O had 4 Sc at 2.08 to 2.15 Å (of which 4 Sc are now 2.40 to 3.04 Å away), and lies 0.8 Å off the site.", "The defect's own relaxation in DD-RSH-CAM gained 0.25 eV at +6, 0.17 eV at +5, 0.12 eV at +4, 0.07 eV at +3, 0.09 eV at +2, 0.04 eV at +1, 0.04 eV at 0 and 0.06 eV at −2.", "The following capture's numbers are only for information, and aren't settled, since one of its two states isn't counted as stable. At a charge of +2 the defect can capture an electron from the conduction-band bottom, which frees 4.07 eV. The atoms then move, by 2.6 amu^½ Å in mass-weighted distance, and give 1.88 eV to phonons, so the emission peaks at 2.19 eV. Of that relaxation, 0.32 eV is the correction for the cell's size, mostly for the ions' polarisation beyond it. The motion and its forces are only those within the cell. By the forces that set off that motion, the phonons' mean energy is 64 meV, and so the Huang–Rhys factor is 29. That makes the band 0.82 eV wide at half its height in the cold, and 0.89 eV at 300 K. The two states' parabolas cross 0.64 eV up, which is the classical barrier to capture without light. Any error in DD-RSH-CAM's gap passes into these energies. This capture is at the level (+2/+1), 3.21 eV above the valence-band top and 4.07 eV below the conduction-band bottom. That isn't among the levels above, since the state at a charge of +1 misses being stable by 0.15 eV where it comes nearest.", "At a charge of +6 the correction for the cell's size is 3.7 eV. It takes the charge as a point, and hasn't been tested here at so high a charge, so what rests on that state is less sure than usual.", "In our tests on oxides of Zn, Cd or main-group metals, DD-RSH-CAM's gap was usually wider than the measured one, in nine of them by 0.7 eV on average. So this gap may be too wide, and levels may lie nearer one edge or both than is given."]}, "run_times": ["HSE06 single point, with a search for lower states, in our DFT code (80 atoms): 18 s on one H200.", "HSE06 relaxation, with a search for lower states, in our DFT code (80 atoms): 15 s on one H200.", "HSE06 band edges of the host in our DFT code (40 atoms): 44 s on 16 vCPUs (AMD EPYC).", "HSE06 relaxation of the host's own cell in our DFT code (40 atoms): 368 s on 8 vCPUs (Intel Xeon).", "HSE06 band edges of the host in our DFT code (40 atoms): 79 s on 8 vCPUs (AMD EPYC).", "HSE06 relaxation, with a search for lower states, in our DFT code, 9 runs (80 atoms): 1,020 to 3,101 s each on 8 vCPUs (AMD EPYC, Intel Xeon).", "DD-RSH-CAM single point, with a search for lower states, in our DFT code, 2 runs (80 atoms): 509 to 1,002 s each on 8 vCPUs (AMD EPYC, Intel Xeon).", "DD-RSH-CAM relaxation, with a search for lower states, in our DFT code, 10 runs (80 atoms): 453 to 6,344 s each on 8 vCPUs (AMD EPYC, Intel Xeon).", "DD-RSH-CAM band edges of the host in our DFT code, 2 runs (40 atoms): 67 to 193 s each on 16 vCPUs (AMD EPYC, Intel Xeon).", "DD-RSH-CAM relaxation of the host's own cell in our DFT code (40 atoms): 847 s on 8 vCPUs (Intel Xeon).", "HSE06 single point, with a search for lower states, in our DFT code (80 atoms): 406 s on 8 vCPUs (AMD EPYC).", "HSE06 single point of a reference in our DFT code, 2 runs (2 to 3 atoms): 10 to 26 s each on 8 vCPUs (AMD EPYC).", "r²SCAN single point, with a search for lower states, in our DFT code, 6 runs (80 atoms): 55 to 261 s each on 8 vCPUs (AMD EPYC, Intel Xeon).", "r²SCAN single point of a reference in our DFT code, 2 runs (2 to 3 atoms): 4 to 9 s each on 8 vCPUs (AMD EPYC).", "G₀W₀ of the host in our DFT code (40 atoms): 17 s on 16 vCPUs (AMD EPYC).", "G₀W₀ of a doped supercell in our DFT code, 4 runs (80 atoms): 70 to 178 s each on 16 vCPUs (AMD EPYC, Intel Xeon)."]}